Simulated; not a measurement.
{"formula": "FrKAu2", "space_group": "Amm2", "property": "band gap", "method": {"name": "HSE06, without phonons or spin–orbit coupling, but for the values that name the coupling", "program": "dft", "known_error": "In our tests on 27 semiconductors to which it gave under 1 eV, HSE06 missed the measured gap by 0.2 eV on average."}, "notes": ["HSE06's band edges were sought on its k-mesh, at points where the ground state's bands lie at or near their edges, and where its own levels pointed to a narrower gap. So a place that symmetry doesn't fix is usually taken from those bands, and is only rough.", "The change that spin–orbit coupling makes to the gap is from HSE06 made self-consistent with it.", "In our tests on 16 gaps under 4 eV, HSE06 with the coupling was 0.2 eV narrower than measured on average, and it can be 1 eV narrower in an ionic crystal.", "Coordinates of k are in the reciprocal axes of the conventional cell.", "The remaining notes are on the crystal's structure and ground state.", "Nearly all the compounds of Fr from which the hull is built are copies of like elements' compounds, so a missing competing phase is likelier than usual."], "caution": "Some of these results are doubtful; see the notes after them.", "values": {"band_gap_eV": 0.09, "gap_type": "indirect", "valence_top_at": "near k = (0, 0.4, 0)", "conduction_bottom_at": "near k = (0.33, 0, 1)", "least_direct_gap_eV": 0.29, "least_direct_gap_at": "near k = (0, 0.4, 0)", "band_gap_with_spin_orbit_eV": 0.0}, "structure": {"cell": {"a": 4.892, "b": 4.809, "c": 12.781}, "sites": [["Fr", "2a", 0, 0, 0], ["K", "2b", 0.5, 0, 0.2791], ["Au", "2a", 0, 0, 0.7152], ["Au", "2b", 0.5, 0, 0.5959]], "relaxed_in": "r²SCAN", "starting_structure": "a guess, made by putting other elements into another crystal's structure, with its cell estimated from like compounds, by learned potentials and a fit to DFT's volumes"}, "ground_state": {"method": "r²SCAN", "program": "dft", "energy_above_hull_meV_per_atom": 31, "band_gap_eV": 0.2, "band_gap_with_spin_orbit_eV": 0.0, "magnetic_order": "none"}, "notes_on_the_results": {"notes": ["With the coupling, any gap is under 0.05 eV."]}, "run_times": {"this_property": ["HSE06 single point with band energies, 6 runs (4 atoms): from 19 s (100 k-points, bands at 5 k-points) to 36 s (100 k-points, bands at 7 k-points) on 16 vCPUs (Intel Xeon), summing to 3.1 min.", "HSE06+SOC single point with band energies (4 atoms, 100 k-points, bands at 2 k-points): 7.1 min on 32 vCPUs (Intel Xeon).", "Together these used 4.6 vCPU-hours."]}}